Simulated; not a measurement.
{"formula": "SrZr(BO3)2", "space_group": "R-3", "property": "Seebeck coefficient against doping and temperature", "of": {"carriers": "electrons"}, "method": {"name": "Boltzmann equation at a constant relaxation time, on HSE06's bands with spin–orbit coupling, as our own script fitted them to its levels and r²SCAN's", "program": "The DFT code and BoltzTraP2 26.3.1", "known_error": "In our only tests with gaps over 1 eV in r²SCAN, on three oxides and TiCoSb, whose gaps reach 2.2 eV, it fell short of all 14 measured coefficients, typically by a third."}, "notes": ["BoltzTraP2 interpolated the bands from 140 k-points that symmetry leaves distinct, and misses further points near the edges by about 1 meV.", "Each mass is that of one parabolic band with as many electrons and the same conductivity or Seebeck coefficient.", "The values without an axis are for grains of all orientations side by side.", "While one sign of carrier conducts, the coefficient depends on how the relaxation time changes with energy, and not on its length. The second set of values has scattering in proportion to the density of states, which in doped crystals missed measurements by more, nearly always falling short, and sometimes had the wrong sign.", "Doping only moves the Fermi level in the static crystal's bands, which is crude at 10²¹ per cm³. Phonon drag and polarons are left out, and whether the crystal can be so doped or so heated isn't calculated.", "The remaining notes are on the crystal's structure and ground state.", "The gap in r²SCAN is typically 20 to 30% too narrow, by our tests."], "caution": "Some of these results are doubtful; see the notes after them.", "structure": {"cell": {"a": 5.049, "c": 16.655}, "sites": [["Sr", "3a", 0, 0, 0], ["Zr", "3b", 0, 0, 0.5], ["B", "6c", 0, 0, 0.2401], ["O", "18f", 0.0375, 0.4268, 0.908]], "relaxed_in": "r²SCAN", "starting_structure": "a calculated one, made by putting other elements into a structure from the Materials Project or the Crystallography Open Database and relaxing it with the learned potential PET-OMat"}, "values": {"net_doping_per_cm3": [1e+18, 1e+19, 1e+20, 1e+21], "seebeck_coefficient_microvolt_per_K": {"300 K": [-690, -492, -297, -125], "600 K": [-771, -573, -375, -182], "900 K": [-810, -612, -413, -216]}, "seebeck_coefficient_with_scattering_by_density_of_states_microvolt_per_K": {"300 K": [-618, -420, -228, -68], "600 K": [-712, -513, -316, -126], "900 K": [-761, -563, -365, -169]}, "seebeck_coefficient_by_axis_microvolt_per_K": {"a": {"300 K": [-692, -494, -299, -126], "600 K": [-774, -575, -378, -184], "900 K": [-813, -614, -416, -219]}, "c": {"300 K": [-683, -485, -291, -117], "600 K": [-762, -564, -366, -172], "900 K": [-800, -601, -403, -204]}}, "conductivity_over_relaxation_time_1e18_per_ohm_m_s": {"300 K": [0.013, 0.13, 1.3, 12], "600 K": [0.0091, 0.091, 0.9, 7.9], "900 K": [0.0059, 0.059, 0.58, 5.3]}, "conductivity_over_relaxation_time_by_axis_1e18_per_ohm_m_s": {"a": {"300 K": [0.016, 0.16, 1.6, 14], "600 K": [0.011, 0.11, 1.1, 9.6], "900 K": [0.0071, 0.071, 0.71, 6.4]}, "c": {"300 K": [0.0087, 0.087, 0.85, 7.2], "600 K": [0.0055, 0.055, 0.54, 4.7], "900 K": [0.0034, 0.034, 0.34, 3.0]}}, "fermi_level_above_the_conduction_band_bottom_eV": {"300 K": [-0.14, -0.08, -0.02, 0.06], "600 K": [-0.35, -0.23, -0.11, 0.02], "900 K": [-0.59, -0.41, -0.23, -0.05]}, "conductivity_mass_in_electron_masses": {"300 K": [2.1, 2.1, 2.1, 2.4], "600 K": [3.1, 3.1, 3.1, 3.5], "900 K": [4.8, 4.8, 4.8, 5.3]}, "seebeck_mass_in_electron_masses": {"300 K": [4.6, 4.6, 4.6, 4.7], "600 K": [4.3, 4.3, 4.3, 4.1], "900 K": [3.9, 3.9, 3.9, 3.7]}, "highest_power_factor_over_relaxation_time_1e10_W_per_m_K2_s": {"300 K": 19, "600 K": 26, "900 K": 25}, "doping_at_that_power_factor_per_cm3": {"300 K": 7e+20, "600 K": 9e+20, "900 K": 1e+21}, "seebeck_coefficient_at_that_power_factor_microvolt_per_K": {"300 K": -153, "600 K": -188, "900 K": -216}, "gap_of_these_bands_eV": 6.49}, "ground_state": {"method": "r²SCAN", "program": "dft", "energy_above_hull_meV_per_atom": 0, "magnetic_order": "none"}, "notes_on_the_results": {"notes": ["The bands are r²SCAN's, corrected by a fit to HSE06's own levels at 55 k-points. Near the edges the fit misses a point that is left out of it by about 2 meV, on average.", "The bands have a gap of 6.49 eV, against a gap of 5.27 eV in r²SCAN with spin–orbit coupling.", "Within 0.3 eV of their bottom, the conduction bands have minima at the zone-boundary point k = (0, 0.5, 1) (3 valleys), at the zone-boundary point k = (0, 0, 1.5) (one valley, 0.02 eV higher) and at Γ (one valley, 0.28 eV higher). Here k is in the reciprocal axes of the conventional cell. Valleys with a barrier of under 15 meV between them count as one.", "The highest power factor is sought among the dopings of 10¹⁷ to 10²¹ per cm³ that give the coefficient the carriers' own sign, and leave the Fermi level within 0.5 eV of the gap. At 900 K it is still rising at one of those limits."]}, "run_times": {"this_property": ["r²SCAN+SOC single point with band energies, 4 runs (10 atoms, 81 k-points): from 7 s (bands at 10 k-points) to 14 s (bands at 56 k-points) on 16 vCPUs (Intel Xeon), summing to 42 s.", "Gaussian-process model of a hybrid's correction to the bands, 3 runs: 1 s each on 4 vCPUs (AMD EPYC), summing to 3 s.", "HSE06+SOC single point with band energies, 2 runs (10 atoms, 50 k-points, light settings): 50 s (bands at 20 k-points) and 90 s (bands at 25 k-points) on 16 vCPUs (Intel Xeon).", "BoltzTraP2, band interpolation and Boltzmann transport (10 atoms, 12 bands, 140 irreducible k-points): 7 s on 4 vCPUs (AMD EPYC).", "BoltzTraP2, band interpolation and search for valleys (10 atoms, 12 bands, 140 irreducible k-points): 2 s on 4 vCPUs (AMD EPYC).", "Together these used 49 vCPU-minutes."]}}